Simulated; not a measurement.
{"formula": "RbTl2HCl4", "space_group": "Fmm2", "property": "effective masses", "method": {"name": "r²SCAN+rVV10 without spin–orbit coupling or phonons, as the bare bands' conductivity masses, averaged over each edge's carriers at 300 K", "program": "The DFT code and BoltzTraP2 26.3.1", "known_error": "Without spin–orbit coupling, masses in compounds of Tl, Pb, Bi, Po or At can be far off, and in our tests on two lead chalcogenides were about four times the measured ones or more."}, "notes": ["A carrier's mass is the harmonic mean over directions.", "The distance to the next band is the least at one k-point, among the states within 0.1 eV of the edge.", "Spin–orbit coupling on its heavy atoms can change the masses markedly.", "Coordinates of k are in the reciprocal axes of the conventional cell.", "The remaining notes are on the crystal's structure and ground state.", "Without spin–orbit coupling, the gap in r²SCAN+rVV10 of a halide of Tl or Pb is typically about 10% too narrow.", "With spin–orbit coupling a gap in r²SCAN+rVV10 is usually too narrow, so it needn't be nearer the real one than the gap without."], "structure": {"cell": {"a": 8.773, "b": 13.003, "c": 8.961}, "sites": [["Rb", "4a", 0, 0, 0], ["Tl", "8b", 0.25, 0.25, 0.2237], ["H", "4a", 0, 0, 0.6607], ["Cl", "8c", 0, 0.2436, 0.9755], ["Cl", "8d", 0.177, 0, 0.6754]], "relaxed_in": "r²SCAN+rVV10", "starting_structure": "a calculated one from the Alexandria database"}, "values": {"electron_mass_mₑ": 0.49, "electron_masses_by_direction_mₑ": {"along a": 0.29, "along c": 0.4, "along b": 4.2}, "electron_density_of_states_mass_mₑ": 0.75, "effective_density_of_conduction_states_at_300_K_per_cm3": 1.6e+19, "conduction_bottom_at": "zone-boundary point k = (1, 0, 0)", "distance_to_the_next_conduction_band_eV": 0.36, "hole_mass_mₑ": 0.52, "hole_masses_by_direction_mₑ": {"along c": 0.37, "along a": 0.39, "along b": 2.2}, "hole_density_of_states_mass_mₑ": 0.91, "effective_density_of_valence_states_at_300_K_per_cm3": 2.2e+19, "valence_top_at": "zone-boundary point k = (0, 0, 1)", "distance_to_the_next_valence_band_eV": 0.0}, "ground_state": {"method": "r²SCAN+rVV10", "program": "dft", "energy_above_hull_meV_per_atom": 92, "magnetic_order": "none"}, "notes_on_the_results": {"notes": ["The valence band comes within 0.02 eV of its top at the zone-boundary point k = (1, 0, 0) too."]}, "run_times": {"this_property": ["r²SCAN+rVV10 single point with band energies (8 atoms, 45 k-points, bands at 45 k-points): 10 s on 4 vCPUs (AMD EPYC).", "r²SCAN+rVV10 single point with band energies, 5 runs (8 atoms, 45 k-points): from 6 s (bands at 250 k-points) to 23 s (bands at 320 k-points) on 16 vCPUs, summing to 72 s.", "BoltzTraP2, band interpolation and Boltzmann transport (8 atoms, 4 bands, 679 irreducible k-points): 13 s on 4 vCPUs (AMD EPYC).", "Together these used 21 vCPU-minutes."]}}